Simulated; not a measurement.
{"formula": "LiCdAs", "space_group": "F-43m", "property": "refractive index and optical absorption", "method": {"name": "r²SCAN by independent particles, moved to HSE06's gap, without excitons, local fields, phonons or spin–orbit coupling", "program": "dft", "known_error": "In our tests on 54 crystals with direct gaps over 1.2 eV, it missed the refractive index measured below the gap by 3% on average, while Abbe numbers were about a quarter too high, and absorption near the edge was often only half the measured."}, "caution": "Some of these results are doubtful; see the notes after them.", "structure": {"cell": {"a": 6.278}, "sites": [["Li", "4a", 0, 0, 0], ["Cd", "4b", 0.5, 0.5, 0.5], ["As", "4c", 0.25, 0.25, 0.25]], "relaxed_in": "r²SCAN", "starting_structure": "a calculated one from the Materials Project"}, "values": {"refractive_index_at_long_wavelengths": 3.28, "electronic_permittivity": 10.8, "refractive_index_at_589_nm": 3.58, "abbe_number": null, "onset_of_direct_absorption_at_1_per_μm_eV": 0.73, "onset_above_band_gap_eV": 0.05, "onset_of_direct_absorption_at_10_per_μm_eV": 1.99, "direct_absorption_at_589_nm_per_μm": 12, "efficiency_of_an_ideal_solar_cell_0.5_μm_thick_by_direct_absorption_percent": 21.7}, "ground_state": {"method": "r²SCAN", "program": "dft", "energy_above_hull_meV_per_atom": 0, "magnetic_order": "none"}, "notes_on_the_results": {"notes": ["Every transition is moved up by 0.25 eV, which makes the least direct gap 0.69 eV, as in HSE06. That is also its band gap.", "The transition across r²SCAN's least direct gap, at Γ, is allowed: its Kane energy 2|p|²/m is 11.12 eV, as a mean over polarisations. That is summed over the 3 transitions within about 0.03 eV of the lowest.", "Up to 8 eV, the mean ε₂, smoothed, has peaks of 10 at 3.0 eV, 24 at 4.5 eV and 15 at 5.5 eV.", "Light of 589 nm lies above the direct gap, so the index there is the real part of a complex one, which we haven't tested and which can change fast with the wavelength. The index rises by 0.1982 from 656 to 486 nm, for an Abbe number of 13.0, which doesn't count, since the crystal absorbs at or near those wavelengths.", "Sunlight (AM1.5G) offers 60.9 mA/cm² above the band gap of 0.69 eV, of which a film 500 nm thick on a mirror, with no reflection at its front, absorbs 57.2. With only the radiative loss of a perfect absorber with that gap, a film's efficiency would be 21.7%.", "Spin–orbit coupling, which is left out, narrows the band gap by 0.09 eV, and may move the onsets by as much.", "The onsets share the error of HSE06's gap. In our tests on 27 semiconductors to which it gave under 1 eV, HSE06 missed the measured gap by 0.2 eV on average.", "The remaining notes are on the crystal's structure and ground state.", "Learned potentials relaxed some other structures of this formula and put them higher, and DFT didn't calculate them, so one may still be lower.", "In r²SCAN, a gap as narrow as this crystal's is often half the real one, or less."]}, "run_times": {"this_property": ["HSE06 single point (3 atoms, 6×6×6 k-mesh): 8 s on 16 vCPUs (AMD EPYC).", "r²SCAN single point with independent-particle optics, 2 runs (3 atoms, 8×8×8 k-mesh): 4 s (1 k-point for the optics, 5 empty bands) and 13 s (13 empty bands) on 4 vCPUs (AMD EPYC).", "Together these used 3.3 vCPU-minutes."]}}